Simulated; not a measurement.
{"formula": "MgZrIrGa", "space_group": "F-43m", "property": "band gap", "method": {"name": "HSE06, without phonons or spin–orbit coupling", "program": "dft", "known_error": "In our tests HSE06 closed several narrow gaps, of up to 0.3 eV, and an optical one of 0.75 eV. A zero can also be false where the real crystal has a lower symmetry."}, "structure": {"cell": {"a": 6.475}, "sites": [["Mg", "4a", 0, 0, 0], ["Zr", "4b", 0.5, 0.5, 0.5], ["Ir", "4c", 0.25, 0.25, 0.25], ["Ga", "4d", 0.75, 0.75, 0.75]], "relaxed_in": "r²SCAN", "starting_structure": "a calculated one from the Open Quantum Materials Database"}, "values": {"band_gap_eV": 0.0, "band_gap_with_spin_orbit_eV": null}, "ground_state": {"method": "r²SCAN", "program": "dft", "energy_above_hull_meV_per_atom": 95, "band_gap_eV": 0.0, "band_gap_with_spin_orbit_eV": 0.0, "magnetic_order": "none"}, "notes_on_the_results": {"notes": ["HSE06 with spin–orbit coupling wasn't run, since so plain a metal would have no gap with it either."]}, "run_times": {"this_property": ["HSE06 single point with band energies (4 atoms, 6×6×6 k-mesh, bands at 1 k-point): 10 s on 16 vCPUs (Intel Xeon)."]}}